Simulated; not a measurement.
{"formula": "PdRhF6", "space_group": "P2_1/c", "property": "Bader charges", "method": {"name": "r²SCAN, with Bader's analysis of the density", "program": "our DFT code", "known_error": "In our tests on over 100 crystals, our DFT code's and VASP's mean charges of an element differed by 0.01 e in the median, and by about 0.3 e at most, in perchlorates, where our DFT code's match a calculation with all the electrons."}, "notes": ["A Bader charge is not an oxidation state: in a salt it's usually smaller, and in an alloy it also counts how the atoms share the space.", "Our own script averages the atoms' charges, and gives any maximum of the density on a bond between two like atoms of a non-metal or metalloid to those atoms.", "The remaining notes are on the crystal's structure and ground state.", "r²SCAN can choose the wrong magnetic order, or give one to a crystal that really has none."], "caution": "The crystal's structure or ground state is in some doubt; see the notes after the results.", "structure": {"cell": {"a": 4.931, "b": 5.336, "c": 9.026, "beta": 122.28}, "sites": [["Pd", "2a", 0, 0, 0], ["Rh", "2d", 0.5, 0, 0.5], ["F", "4e", 0.0988, 0.1765, 0.4271], ["F", "4e", 0.2634, 0.6838, 0.4243], ["F", "4e", 0.4136, 0.0509, 0.2642]], "relaxed_in": "r²SCAN", "starting_structure": "a calculated one from the Alexandria database"}, "values": {"mean_charges_e": {"Pd": 1.58, "Rh": 1.82, "F": -0.57}, "mean_basin_volumes_Å3": {"Pd": 12.8, "Rh": 11.3, "F": 12.7}}, "ground_state": {"method": "r²SCAN", "program": "our DFT code", "energy_above_hull_meV_per_atom": 25, "magnetic_order": "antiferromagnetic"}, "notes_on_the_results": {"notes": ["The remaining notes are on the crystal's structure and ground state.", "Another structure of this formula, one built by analogy with a form of NiRhF₆, in space group R-3, lies 10 meV per atom below the crystal.", "Without a U, the gap in r²SCAN of a compound with moments on an open d shell can be several times too narrow."]}, "run_times": {"this_property": ["Our DFT code, r²SCAN single point with Bader charges (16 atoms, 200 k-points, spin-polarised): 47 s on 16 vCPUs (AMD EPYC)."]}}